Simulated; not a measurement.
{"formula": "Tl3AmS3", "space_group": "P2_1/m", "property": "relaxed structure and formation energy", "method": {"name": "r²SCAN+rVV10", "program": "dft", "known_error": "On compounds of Pa to Cm in our tests, with or without rVV10, it missed over 50 measured formation enthalpies by 0.07 to 0.08 eV per atom and 147 volumes by 2.2% on average."}, "notes": ["DFT took every step of the relaxation. No distortion of lower symmetry was looked for, except any that an order of spins or orbitals brings, so the crystal may be unstable against one.", "The values with spin–orbit coupling rest on a further run, with no atom moved and the spins started along c. All the others leave it out. With Pa to Cm we haven't tested the coupling's effect on the formation energy against measurement, and it can differ much between functionals and between programs.", "The hull is built from a list of measured and predicted phases of these elements, in the same method. Most of those were relaxed by a learned potential and then loosely by DFT, which in a few left the potential's cell as it was.", "In our tests the cohesive energies of Th to Cm missed by up to 1 eV per atom.", "Without spin–orbit coupling, which lowers free atoms of Tl, Pb, Bi and Po, the cohesive energy is too high.", "The density takes Am's mass number as 243.", "The states at the Fermi level are averaged over about 0.1 eV.", "A label such as Tl1 counts that element's sites, in the structure's order.", "Our list of phases has no other structure of this formula, so none was compared.", "Nearly all the compounds of Am from which the hull is built are copies of like elements' compounds, so a missing competing phase is likelier than usual.", "A partly filled 5f shell has several states in r²SCAN, and a calculation can end in one that is up to 0.1 eV per atom above the lowest, with another gap and another ranking of the magnetic orders. In our tests against measurement, r²SCAN bound trivalent americium too weakly, by about 0.8 eV for each Am atom, and tetravalent by 0.4. So it can make americium divalent where it really isn't.", "The moments on americium are the spins alone, without the orbital moment. In trivalent americium, the usual kind, the orbital moment cancels the spin, so americium may really have no moment.", "Americium has no stable isotope, so this crystal is radioactive.", "r²SCAN puts the filled 5f levels of americium too high and the empty ones too low, which can close a gap, and then makes its magnetic order unreliable.", "r²SCAN+rVV10 can give a metal moments that are too large, or that the real one lacks, and can choose the wrong order."], "caution": "Some of these results are doubtful; see the notes after them.", "values": {"formation_energy_eV_per_atom": -1.005, "energy_above_hull_meV_per_atom": 4, "cohesive_energy_eV_per_atom": 3.71, "band_gap_eV": 0.0, "states_at_fermi_level_per_eV_per_atom": 0.39, "unenhanced_sommerfeld_coefficient_mJ_per_K2_per_mol_of_atoms": 0.92, "density_g_per_cm3": 7.76, "volume_Å3_per_atom": 29.11, "magnetic_order": "ferromagnetic", "kind_of_order_is_decided_in_this_method": false, "net_moment_μB_per_formula_unit": 6.0, "formation_energy_with_spin_orbit_eV_per_atom": -0.969, "band_gap_with_spin_orbit_eV": 0.0, "states_at_fermi_level_with_spin_orbit_per_eV_per_atom": 0.43, "dimensions_of_bonding": 3, "is_polar": false, "nearest_neighbours_Å": {"Am–S": 2.77, "Tl–S": 2.91}, "neighbours": {"Tl1": "5 S (1 at 2.94, 2 at 3.17 and 2 at 3.18 Å)", "Tl2": "3 S (2 at 2.91 and 1 at 2.94 Å) [TlS₃ trigonal pyramid]", "Tl3": "4 S (2 at 2.92, 1 at 3.08 and 1 at 3.24 Å) [TlS₄, all to one side, with angles of 82, 83, 89 and 159°]", "Am": "6 S (4 at 2.77 and 2 at 2.78 Å) [AmS₆ octahedron, angles 84 to 95°]", "S1": "2 Am at 2.77 Å and 4 Tl (2 at 2.94 and 2 at 3.18 Å)", "S2": "1 Am at 2.77 Å and 5 Tl (2 at 2.91, 2 at 2.92 and 1 at 3.24 Å)", "S3": "3 Am (1 at 2.77 and 2 at 2.78 Å) and 3 Tl (1 at 3.08 and 2 at 3.17 Å)"}, "shortest_distances_of_other_pairs_Å": {"Tl–Tl": 3.82}, "lowest_mixture_of_other_formulas": [{"formula": "TlAmS2", "space_group": "R-3m", "share_of_atoms": 0.571, "formation_energy_eV_per_atom": -1.452, "structure_is_by_analogy": true}, {"formula": "Tl2S", "space_group": "P3", "share_of_atoms": 0.429, "formation_energy_eV_per_atom": -0.418, "structure_is_from": "the Materials Project"}], "energy_above_that_mixture_meV_per_atom": 4}, "structure": {"cell": {"a": 8.516, "b": 4.103, "c": 11.742, "beta": 96.66}, "sites": [["Tl", "2e", 0.1089, 0.25, 0.3538], ["Tl", "2e", 0.1745, 0.25, 0.857], ["Tl", "2e", 0.6621, 0.25, 0.8818], ["Am", "2e", 0.615, 0.25, 0.3824], ["S", "2e", 0.1644, 0.25, 0.6057], ["S", "2e", 0.5829, 0.25, 0.1453], ["S", "2e", 0.6058, 0.25, 0.6176]], "relaxed_in": "r²SCAN+rVV10", "before_relaxation": {"source": "a guess, made by putting other elements into another crystal's structure, with its cell estimated from like compounds, by learned potentials and a fit to DFT's volumes", "space_group": "P2_1/m", "cell": {"a": 8.766, "b": 4.166, "c": 12.002, "beta": 94.3}, "sites": [["Tl", "2e", 0.1166, 0.25, 0.3672], ["Tl", "2e", 0.1685, 0.25, 0.8532], ["Tl", "2e", 0.6385, 0.25, 0.8758], ["Am", "2e", 0.6154, 0.25, 0.3817], ["S", "2e", 0.1656, 0.25, 0.61], ["S", "2e", 0.597, 0.25, 0.1484], ["S", "2e", 0.6054, 0.25, 0.6165]]}}, "notes_on_the_results": {"notes": ["Through its 5 S, Tl1 shares edges with 4 Tl and 4 Am, and corners with 5 Tl (Tl–S–Tl 78 to 173°) and 4 Am. Through its 3 S, Tl2 shares edges with 1 Tl and 2 Am, and corners with 9 Tl (Tl–S–Tl 76 to 173°). Through its 4 S, Tl3 shares edges with 3 Tl and 2 Am, and corners with 8 Tl (Tl–S–Tl 76 to 173°) and 2 Am. Through its 6 S, Am shares edges with 8 Tl and 4 Am, and corners with 6 Tl.", "The formation energy is relative to hcp Tl, double hcp Am (antiferromagnetic in r²SCAN+rVV10, unlike the real metal) and orthorhombic S₈.", "The relaxed crystal is itself among the listed phases, one built by analogy with a form of Tl₃NdS₃.", "The magnetic order is undecided, since the lowest states are too close to rank with confidence."]}, "run_times": {"relaxation_and_ground_state": ["r²SCAN+rVV10 single point (14 atoms, 24 k-points, spin-polarised): 2.2 min on 4 vCPUs (Intel Xeon).", "r²SCAN+rVV10 single point, 13 runs (spin-polarised, light settings): from 30 s (28 atoms, 60 k-points) to 10 min (56 atoms, 50 k-points) on 16 vCPUs, summing to 26 min.", "r²SCAN+rVV10 relaxation, 3 runs (spin-polarised): from 1.7 min (14 atoms, 240 k-points, 3 steps) to 8.5 min (14 atoms, 84 k-points, 13 steps) on 16 vCPUs, summing to 16 min.", "r²SCAN+rVV10 single point with band energies, 3 runs (14 atoms, 240 k-points, spin-polarised): from 2.0 min (bands at 9 k-points) to 5.4 min (bands at 180 k-points) on 16 vCPUs (Intel Xeon), summing to 9.7 min.", "r²SCAN+rVV10 single point with density of states (14 atoms, 48 k-points, 384-point k-mesh for the density of states, spin-polarised): 99 s on 16 vCPUs (Intel Xeon).", "r²SCAN+rVV10+SOC single point with density of states (14 atoms, 48 k-points, 384-point k-mesh for the density of states): 8.7 min on 16 vCPUs (Intel Xeon).", "Together these used 16 vCPU-hours."]}}